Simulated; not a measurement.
{"formula": "ScPd2Zn2", "space_group": "C2/m", "property": "relaxed structure and formation energy", "method": {"name": "r²SCAN", "program": "dft", "known_error": "On alloys and other crystals with few anions or none in our tests, it missed measured formation enthalpies by 0.05 eV per atom and volumes by 1.5% on average. Its competing phases and elements may have used any of our builds. Put on one zero, their energies agreed within 0.13 meV per atom in nine of ten, but about one magnetic run in fifty ended in another state."}, "notes": ["A learned potential took the relaxation's first steps, and DFT finished it. No distortion of lower symmetry was looked for, except any that an order of spins or orbitals brings, so the crystal may be unstable against one.", "The hull is built from a list of measured and predicted phases of these elements, in the same method. Most of those were relaxed by a learned potential and then loosely by DFT, which in a few left the potential's cell as it was.", "In our tests the cohesive energies of 22 transition metals missed by 0.4 eV per atom on average, and a compound carries its elements' errors in proportion.", "The states at the Fermi level are averaged over about 0.1 eV.", "The formation energy is relative to hcp Sc (ferromagnetic in r²SCAN, unlike the real metal; the moments lower that metal by about 40 meV per Sc atom), fcc Pd (ferromagnetic in r²SCAN, unlike the real metal; the moments lower that metal by about 10 meV per Pd atom) and hcp Zn.", "Our list of phases has no other structure of this formula, so none was compared."], "caution": "Some of these results are doubtful; see the notes after them.", "structure": {"cell": {"a": 7.696, "b": 4.505, "c": 4.912, "beta": 111.54}, "sites": [["Sc", "2a", 0, 0, 0], ["Pd", "4i", 0.3807, 0, 0.204], ["Zn", "4i", 0.2483, 0, 0.6372]], "relaxed_in": "r²SCAN", "before_relaxation": {"source": "a calculated one from the Alexandria database", "space_group": "C2/m", "cell": {"a": 7.723, "b": 4.562, "c": 4.962, "beta": 111.38}, "sites": [["Sc", "2a", 0, 0, 0], ["Pd", "4i", 0.3818, 0, 0.203], ["Zn", "4i", 0.2453, 0, 0.6354]]}}, "values": {"formation_energy_eV_per_atom": -0.648, "energy_above_hull_meV_per_atom": 34, "cohesive_energy_eV_per_atom": 3.68, "band_gap_eV": 0.0, "states_at_fermi_level_per_eV_per_atom": 0.37, "unenhanced_sommerfeld_coefficient_mJ_per_K2_per_mol_of_atoms": 0.88, "density_g_per_cm3": 8.15, "volume_Å3_per_atom": 15.84, "magnetic_order": "none", "dimensions_of_bonding": 3, "is_polar": false, "nearest_neighbours_Å": {"Pd–Zn": 2.59, "Sc–Pd": 2.73}, "neighbours": {"Sc": "6 Pd (2 at 2.73 and 4 at 2.76 Å) and 8 Zn (2 at 3.01, 2 at 3.05 and 4 at 3.08 Å)", "Pd": "5 Zn at 2.59 to 2.69 Å, 3 Sc (1 at 2.73 and 2 at 2.76 Å) and 1 Pd at 2.81 Å", "Zn": "5 Pd at 2.59 to 2.69 Å, 2 Zn at 2.63 Å and 4 Sc (1 at 3.01, 1 at 3.05 and 2 at 3.08 Å)"}, "lowest_mixture_of_other_formulas": [{"formula": "ScPdZn", "space_group": "Cmcm", "share_of_atoms": 0.6, "formation_energy_eV_per_atom": -0.739, "structure_is_from": "the Materials Project"}, {"formula": "PdZn", "space_group": "P4/mmm", "share_of_atoms": 0.4, "formation_energy_eV_per_atom": -0.596, "structure_is_from": "the Materials Project"}], "energy_above_that_mixture_meV_per_atom": 34}, "notes_on_the_results": {"notes": ["In a separate calculation of its elastic constants at 0 K, a strain lowered the structure's energy, so it came out mechanically unstable. These values are for it undistorted.", "No lower state came from starting with parallel or opposed spins."]}, "run_times": {"relaxation_and_ground_state": ["The learned potential PET-MAD, first guess at the structure, which DFT may not use (5 atoms): 11 s on 4 vCPUs (AMD EPYC).", "r²SCAN single point, 6 runs (5 atoms): from 9 s (5×5×5 k-mesh, spin-polarised) to 21 s (1,089 k-points) on 4 vCPUs (AMD EPYC), summing to 83 s.", "r²SCAN single point, 4 runs (10 atoms, 192 k-points, spin-polarised, light settings): 8 to 11 s each on 16 vCPUs (AMD EPYC), summing to 36 s.", "r²SCAN relaxation, 2 runs (5 atoms): 9 s (480 k-points, 5 steps) and 13 s (1,089 k-points, 4 steps) on 16 vCPUs (AMD EPYC).", "r²SCAN single point with band energies (5 atoms, 567 k-points, bands at 756 k-points): 7 s on 16 vCPUs (AMD EPYC).", "Together these used 24 vCPU-minutes."]}}